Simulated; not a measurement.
{"film": "CuAl2", "face": "θ-CuAl₂(001)", "precursor": "Cu(acac)2", "co_reactants": ["AlH3(N(CH3)3)"], "abbreviations": {"Hacac": "acetylacetone (enol), C5H8O2", "acac": "acetylacetonate, C5H7O2"}, "about": "A calculated cycle of thermal atomic layer deposition (ALD), in growth on one face of the film itself, so it says nothing of nucleation on another material. Its values are calculated, and use a measurement only where they say so. The precursor and the process may never have been tried, and volatility wasn't calculated. * marks an adsorbed species, (g) a gas and (s) a solid. Formulas show which atoms are joined, and no multiple bonds.", "caveat": "In rev-vdW-DF2's tests of this slab with Cl, CO and an adatom, a finer k-mesh than the energies' moved an energy of adsorption by up to 0.07 eV (5.8%), a wider cell (where the site was the same) by 0.02 eV (1.8%), and more held layers by 0.10 eV (8.0%), where the percentages are of those energies' mean size. The film is taken to be this form of the crystal, though it may grow in another, or be amorphous.", "series": ["Thermal ALD on θ-CuAl₂(001) with AlH3(N(CH3)3), in which the metal's precursor changes", "Thermal ALD on θ-CuAl₂(001) from Cu(acac)2, in which the co-reactant changes", "Thermal ALD from Cu(acac)2 and AlH3(N(CH3)3), in which the film or its face changes"], "conditions": "Cu(acac)2 at 10 Pa for 2 s, then AlH3(N(CH3)3) at 100 Pa for 10 s, each followed by 5 s in vacuum.", "method": {"slab": "The slab was cut from the crystal at rev-vdW-DF2's lattice (a = 6.044, c = 4.870 Å), and is 7.1 Å thick, with its lowest 55% of atoms held and Al outermost. In rev-vdW-DF2 it had the lowest surface energy of 29 endings of 9 low-index faces that aren't polar, each in its smallest cell, at chemical potentials midway between those of the film's equilibria with its two neighbouring solids.", "dft": "Plane-wave PAW DFT in our DFT code. Each adsorbed fragment and each step was calculated alone on a slab about 11 to 14 Å wide. Learned potentials proposed poses and paths, and rev-vdW-DF2 gave the structures and the adsorbates' harmonic vibrations. r²SCAN+rVV10, optB88-vdW and RPBE are single points on those. optB88-vdW is close kin to rev-vdW-DF2, so their agreement shows little. RPBE has no dispersion, and can leave a molecule unbound on those structures, which acts as a false barrier to its landing, so its kinetics means little for bulky precursors.", "network": "The steps were listed by rule: the loss of each ligand, the scissions of small fragments, chosen transfers of H and of ligands, and the ways to volatile products. A step outside that list may be faster. A metal complex or silane that any of our cycles doses is taken only in the pose in which it lands, even where a step makes it on the face. Some have a form that is lower by 0.2 to about 2 eV, so such a step can be far too slow. A larger ligand breaks down only by the one or two routes that a rough search with the learned potential PET-MAD found easiest, and takes H in one order. That choice matters: for one Ru precursor, adding other cycles' carbon fragments cut the growth 7 to 600 times, and the precursor's own deposition thousands of times. The co-reactant by itself runs on all this cycle's steps, which depend on the precursor's ligands, so its own deposit, and whether growth counts as self-limited, can differ greatly between cycles on one face.", "rates": "Harmonic transition-state theory, on the adsorbates' own modes less a saddle's lowest, with those under 50 cm⁻¹ raised to that, and ideal gases with their full entropy. There's no tunnelling, and equivalent paths count once. Diffusion and a molecule's landing in its adsorbed state are assumed to have no barrier. An atom joins or leaves a solid, with no barrier, as a bare adatom. On a flat face a lone one usually lies well above the solid, so the last ligand may leave more easily at a real step or island. A metal atom can also do so with one of the face's O, as at a kink, and in a further run with one halogen. Either can give etching, which may or may not be real. Where DFT's layers of a compound film's own elements, or of Al or Zn, gather into islands, atoms also pass straight between those and the solids, which can speed etching as well as growth, though a step's values are a lone adatom's. Other atoms first have to leave theirs.", "simulation": "Our own mean-field rate equations, with 15 sites a nm² and nothing fitted to measurements, ran from the clean face for up to 100 cycles. Residues can go on building up for thousands, so even a growth that isn't marked as still changing may later fall, or stop. By-products never return, one with a metal, Si or B but no C or H leaves no faster than its vapour pressure in that functional allows (where it isn't also a reactant, and the calculated solids and 100 Pa of O2 can make it up; RPBE's is often many powers of ten above the others', and can give false etching), and the face keeps its structure. In a cycle, residues stay on top and block the face, and a solid that their chemical potentials favour is only noted. The precursor was also run by itself, on the steps that all its cycles on this face share, and once more with its metal's carbides, nitrides, oxides and phosphides free to grow and one atomic layer of the film within reach. Any carbon of its own can also become graphite, with no barrier, in a third such run, and in no other. In those three its own O, and its N except on a nitride, are crowded as its other fragments are. No other solid has a surface of its own, so the model can miss the growth of an oxide that ends a real window. The cycles ended sooner only where they repeated exactly, or were very slow to integrate. Any others are marked as still changing if their deposit varied by over 5% plus 0.005 atoms a nm² in the last 30, unless they swing. A swing's mean can depend on the time steps. The metal and each calculated compound of the film's two elements can grow, with no barrier to nucleation or to mixing, though a bare metal atom reaches a compound only through its pure solid, and one atomic layer of the earlier film can react in each cycle, or in the whole of a reactant's run by itself. Many windows rest on that depth. Bare foreign adatoms that are under 1e-20 a site name no solid, unless the face also holds islands of them, or bare carbon chains.", "crowding": "A fragment's binding weakens as in DFT's layers of it, or of one with the same two or more atoms other than H, and steeply beyond the densest, which a small cell can make too sharp for a large ligand. Any other, and NH3, is raised by the layer's spreading pressure times its van der Waals footprint, and if it's volatile by at most its binding. Any attraction in DFT's layers is left out, unless single atoms gather into islands. A gas with a calculated vapour pressure counts as volatile above 1e-4 Pa, a sharp switch that can itself start or stop the growth. Only this cycle's own layers lend their curves, so another cycle on this face may crowd the same fragment differently. A molecule that may lie on top of the layer takes almost no room, so one that evaporates slowly can pile up past a layer. A metal complex's saddle is raised as its reactants are, and any other by the mean of its two sides. There are no hydrogen bonds between unlike species, so NH3 and H2O are hindered too much. In 5678 of our rev-vdW-DF2 calculations of a fragment or a saddle in a layer of another, made after this rule was chosen, the mean rise was 0.52 eV, and 0.80 eV by this rule, whose mean error was 0.50 eV (77% of the rises' mean size). 40% of those layers were of O, CO, Cl or F, and 75% on pure metals. A full layer can jam, since a step's products need their whole size in it, which can give a false lack of growth. Growth can be very sensitive to those sizes: making one residue 7% smaller cut one cycle's a hundredfold, and giving fragments that differ only in H their own sizes, in place of one, moved some onsets by over 200 K, in several functionals alike. The model also assumes that H crowds only H, that bare metal atoms crowd only each other, that a co-reactant's own O, N, halogen, Si, B, Al or Zn species crowd only each other (but for O beside a halide or oxide precursor), and that all the rest crowd each other. In DFT's layers those groups do crowd each other. The assumption stands in for a real layer's defects and for reactions on top of it, so the groups' amounts can add up to more than a real face holds. One further run has a single group. Where a layer was calculated in two cells, and its lone fragment binds more strongly in the wider one than in the narrower, that gain is left out, as is any smaller repulsion. Once off its Al, the alane's amine is crowded with the precursor's residues, on its own layer's curve, but is raised by at most its binding."}, "checks_against_measurements": ["This model missed our pass mark against published processes (70% of each outcome right, and temperatures within 50 K, better than guessing their median and 75% in order). So did an earlier version, whose cases guided its changes. It ran at its own doses, on flat faces, and is fitted to no case, but wasn't built blind to any. Growth counted, self-limited or not, at any temperature that the paper tried, unless one foreign solid stayed favoured. The figures are rev-vdW-DF2's. Its new cases are too few for a pass. Of 6 processes that grew the metal, it grew it in 3, but all of those are just old cases with one more dose. In 6 that grew an oxide or a nitride, it grew no metal, but nothing else either. For 7 precursors, its temperatures of decomposition were a mean 219 K from the published ones (42% of the absolute temperature; +162 K with its sign), or 120 K (23%; +40 K) if their carbon can become graphite, against 85 K for guessing their median. Many of the published ones are only upper bounds, and one is disputed. On the old cases, which are no test of the changes, it grew the metal in 19 of the 24 that did (RPBE in 4, and rev-vdW-DF2 in 2 if every adsorbate crowds every other), and wrongly in 3 of the 11 that didn't. It was off by 78 K (16%; +58 K) in 18 lowest reported temperatures of growth, against 47 K for guessing, and by 267 K (50%; +255 K) in 8 of decomposition, or 126 K (24%; +37 K) with graphite, against 86 K. Temperatures outside 50 to 650 °C count as those ends, and without graphite 9 of the 15 precursors didn't decompose below 650 °C. Most of the processes that grew the metal burn the ligands of Ru, Rh or Ir, and none confirms the model's growth from a chloride, or of a silicide or an aluminide.", "Against the tabulated enthalpies of 26 whole reactions of 12 precursors (halides, carbonyls and RuO₄), for each molecule of precursor, the mean absolute error was 1.57 eV (47% of the mean size) in rev-vdW-DF2, 1.59 (47%) in r²SCAN+rVV10, 1.94 (57%) in optB88-vdW and 1.76 (52%) in RPBE. Every one was too far uphill in every method, so the methods' spread doesn't show this error. VASP repeated three of them in all but RPBE, and was a further 0.05 to 0.36 eV uphill (2% to 13% of the error). In rev-vdW-DF2, 93 differences between them of over 0.3 eV (5.1 on average) were 15% off, and 95% had the right sign. So rev-vdW-DF2 missed our pass mark (0.5 eV and 15%). For 3 that burn two precursors' ligands, the mean absolute error was 5.53 eV (8.9% of the mean size) in rev-vdW-DF2, 4.46 (7.1%) in r²SCAN+rVV10, 5.67 (9.1%) in optB88-vdW and 4.88 (7.8%) in RPBE. So rev-vdW-DF2 missed our pass mark (the same).", "Against 15 barriers of small molecules on Ru, Rh, Ir and NiAl, derived from measurements (three are those of functionals that match molecular beams, one of them RPBE), the mean absolute error was 0.41 eV (46% of the mean size) in rev-vdW-DF2, 0.50 (55%) in r²SCAN+rVV10, 0.35 (39%) in optB88-vdW and 0.16 (18%) in RPBE. On average rev-vdW-DF2 put the 7 from the gas 0.56 eV (77%) too low, the 5 splittings on the surface 0.29 eV (31%) too low and the 3 recombinations 0.28 eV (22%) too high. In rev-vdW-DF2, 29 differences between them of over 0.2 eV (0.87 on average) were 58% off, and 86% had the right sign. So rev-vdW-DF2 missed our pass mark (0.2 eV and 25%, with differences under 50% off and 85% right in sign). RPBE met it. Trends between faces are barely tested. No measured case had a halogen, a precursor or a large ligand, or was on Mo or a silicide.", "Against 9 binding energies of H, O and small molecules on Ru, Rh and Ir, derived from measurements, the mean absolute error was 0.33 eV (29% of the mean size) in rev-vdW-DF2, 0.49 (43%) in r²SCAN+rVV10, 0.33 (29%) in optB88-vdW and 0.29 (25%) in RPBE. In rev-vdW-DF2, all of them were too strong. RPBE's error is mostly that of NH₃ and two alkanes, which it binds too weakly or not at all. In rev-vdW-DF2, 7 differences between them of over 0.2 eV (0.61 on average) were 25% off, and 100% had the right sign. So rev-vdW-DF2 missed our pass mark (0.2 eV and 25%, with differences under 50% off and 85% right in sign). Trends between faces are barely tested. No measured case had a halogen, a precursor or a large ligand, or was on Mo or a compound."], "this_network": {"fragments": 100, "steps": {"with a saddle": 147, "dropped, since a fragment of theirs falls apart by itself": 1}, "layers": 20}, "how_steps_are_given": "Each functional's list is the reaction energy and the barrier (electronic, in eV), and log10 of the rate constant per second at 200, 300 and 400 °C. All are for the bare face, and count from reactants that lie apart, so crowding changes them. A rate is the constant times each reactant's coverage, and a landing's is for one site at its dose's pressure. The bonds and the prefactor are rev-vdW-DF2's, and the prefactor goes with the electronic barrier at 300 °C. The lists of fastest steps rank only scissions, chosen transfers and desorption, and not additions or most other reverse steps, which may be faster.", "cycle": {"simulation": "rev-vdW-DF2's at 50 °C", "outcome": "the cycles deposit an excess of the co-reactant's metal, off the film's composition, with solid Al2O3 favoured; the co-reactant by itself, from the clean face, goes on depositing its own metal", "its last cycle's balance for each Cu atom, to two figures, without traces but with side reactions, which an endless supply of gas can make huge": "Cu(acac)2(g) + 80 AlH3(N(CH3)3)(g) → 0.015 Cu2Al3(s) + 0.96 CuAl2(s) + 76 Al(s) + 2 AlH2(acac)(g) + 80 N(CH3)3(g) + 120 H2(g)", "route": "One closed route along that cycle's net flows, for one unit of CuAl2. Others run beside it, so its net reaction needn't be the balance.", "net": {"reaction": "Cu(acac)2(g) + 4 AlH3(N(CH3)3)(g) → CuAl2(s) + 2 AlH2(acac)(g) + 4 N(CH3)3(g) + 4 H2(g)", "electronic energy, and free energy at 200, 300 and 400 °C with each gas at 1 bar, in eV": {"rev-vdW-DF2": [-3.82, -7.05, -7.67, -8.29], "r²SCAN+rVV10": [-3.57, -6.81, -7.43, -8.05], "optB88-vdW": [-3.34, -6.58, -7.19, -7.82], "RPBE": [-4.34, -7.57, -8.19, -8.82]}, "agreement": "The functionals agree on the sign at 300 °C, where they differ by up to 1.00 eV, or 13% of its mean size.", "by_other_methods": {"about": "Enthalpy at 298 K, partly from measurement. The gases and the solid's free atoms are in each method, in Gaussians, with rev-vdW-DF2's vibrations. The atoms condense by their elements' measured enthalpies of sublimation (CRC Handbook, 2000), and a compound forms from its elements in rev-vdW-DF2. It has no spin–orbit coupling, whose lowering of a heavy atom would put deposition further downhill. No rate or simulation uses it. Against the tabulated enthalpies of 12 reductions of gaseous halides and oxides by H₂, the mean absolute error was 0.46 eV (20% of the mean size) in ωB97M-V, 0.55 (23%) in ωB97M(2) and 0.35 (15%) in CCSD(T). So ωB97M-V missed our pass mark (0.5 eV and 15%). On the 26 reactions by which the slabs' methods were checked, the mean absolute error was 0.72 eV (21% of the mean size) in ωB97M-V, 0.85 (25%) in ωB97M(2) and 0.32 (9.4%) in CCSD(T). On the 3 that burn ligands, the mean absolute error was 1.68 eV (2.7% of the mean size) in ωB97M-V, 1.68 (2.7%) in ωB97M(2) and 0.32 (2.1%) in CCSD(T) (on the 1 that gave a value). No scored case had Rh or Ir.", "enthalpy_at_25_°C_eV": {"ωB97M-V": -3.33, "ωB97M(2)": -3.35}}}, "doses": [{"dose": "Cu(acac)2", "sum": "2 Al(s) + Cu(acac)2(g) + 2 Al* → CuAl2(s) + 2 Al(acac)*", "steps": [{"step": "Cu(acac)2(g) → Cu(acac)2*", "rev-vdW-DF2": [-4.62, 0.0, 3.7, 3.7, 3.6], "r²SCAN+rVV10": [-4.73, 0.0, 3.7, 3.7, 3.6], "optB88-vdW": [-4.96, 0.0, 3.7, 3.7, 3.6], "RPBE": [-2.21, 0.0, 3.7, 3.7, 3.6]}, {"step": "Cu(acac)2* → Cu(acac)* + acac*, with no saddle by assumption", "note": "Many starts of Cu(acac)2* fell apart as they relaxed on the learned potential PET-MAD, so the simulation lets it split and rejoin with no saddle, beside any path that has one. DFT didn't test that.", "reaction_energy_eV": {"rev-vdW-DF2": -1.49, "r²SCAN+rVV10": -1.41, "optB88-vdW": -1.62, "RPBE": -1.33}}, {"step": "Cu(acac)* → Cu* + acac*", "rev-vdW-DF2": [-0.25, 0.25, 10.2, 10.6, 11.0], "r²SCAN+rVV10": [-0.4, 0.32, 9.5, 10.1, 10.5], "optB88-vdW": [-0.21, 0.32, 9.5, 10.1, 10.5], "RPBE": [-0.21, 0.23, 10.5, 10.9, 11.2], "bonds_at_the_saddle": "Cu–O 3.19 Å", "log10_prefactor": 12.9}, {"step": "Al(s) → Al*", "times": "2", "reaction_energy_eV": {"rev-vdW-DF2": 0.06, "r²SCAN+rVV10": 0.16, "optB88-vdW": 0.0, "RPBE": 0.04}}, {"step": "Al* + acac* → Al(acac)*", "times": "2", "note": "Its top is the highest of several saddles.", "rev-vdW-DF2": [0.39, 1.02, 2.3, 4.2, 5.5], "r²SCAN+rVV10": [0.44, 1.2, 0.3, 2.6, 4.1], "optB88-vdW": [0.34, 1.01, 2.4, 4.3, 5.6], "RPBE": [0.58, 1.2, 0.3, 2.6, 4.1], "bonds_at_the_saddle": "Al–O 2.36 Å", "log10_prefactor": 13.1}, {"step": "Cu* → Cu(s)", "reaction_energy_eV": {"rev-vdW-DF2": -0.4, "r²SCAN+rVV10": -0.4, "optB88-vdW": -0.36, "RPBE": -0.32}}, {"step": "1/2 Cu(s) + Al* → 1/2 CuAl2(s)", "times": "2", "reaction_energy_eV": {"rev-vdW-DF2": -0.31, "r²SCAN+rVV10": -0.4, "optB88-vdW": -0.26, "RPBE": -0.27}}]}, {"dose": "AlH3(N(CH3)3)", "sum": "4 AlH3(N(CH3)3)(g) + 2 Al(acac)* → 2 Al(s) + 2 AlH2(acac)(g) + 2 Al* + 4 N(CH3)3(g) + 4 H2(g)", "steps": [{"step": "AlH3(N(CH3)3)(g) → AlH3(N(CH3)3)*", "times": "4", "rev-vdW-DF2": [-1.75, 0.0, 4.9, 4.9, 4.9], "r²SCAN+rVV10": [-2.0, 0.0, 4.9, 4.9, 4.9], "optB88-vdW": [-1.72, 0.0, 4.9, 4.9, 4.9], "RPBE": [-1.04, 0.0, 4.9, 4.9, 4.9]}, {"step": "AlH3(N(CH3)3)* → AlH2(N(CH3)3)* + H*", "times": "4", "rev-vdW-DF2": [0.32, 0.65, 6.9, 8.1, 8.9], "r²SCAN+rVV10": [0.43, 0.64, 7.0, 8.2, 9.0], "optB88-vdW": [0.31, 0.69, 6.5, 7.8, 8.6], "RPBE": [0.25, 0.66, 6.9, 8.0, 8.9], "bonds_at_the_saddle": "Al–H 2.58 Å", "log10_prefactor": 13.8}, {"step": "AlH2(N(CH3)3)* → AlH(N(CH3)3)* + H*", "times": "4", "rev-vdW-DF2": [0.28, 0.53, 7.8, 8.8, 9.5], "r²SCAN+rVV10": [0.39, 0.51, 8.1, 9.0, 9.7], "optB88-vdW": [0.25, 0.44, 8.8, 9.6, 10.2], "RPBE": [0.19, 0.53, 7.9, 8.8, 9.5], "bonds_at_the_saddle": "Al–H 4.13 Å", "log10_prefactor": 13.5}, {"step": "AlH(N(CH3)3)* → Al(N(CH3)3)* + H*", "times": "4", "rev-vdW-DF2": [0.16, 0.38, 8.9, 9.6, 10.1], "r²SCAN+rVV10": [0.27, 0.51, 7.5, 8.4, 9.1], "optB88-vdW": [0.13, 0.26, 10.2, 10.7, 11.0], "RPBE": [0.04, 0.39, 8.8, 9.5, 10.0], "bonds_at_the_saddle": "Al–H 2.49 Å", "log10_prefactor": 12.9}, {"step": "Al(acac)* + H* → AlH(acac)*", "times": "2", "rev-vdW-DF2": [-0.69, 0.3, 9.7, 10.3, 10.7], "r²SCAN+rVV10": [-0.81, 0.21, 10.7, 11.1, 11.4], "optB88-vdW": [-0.68, 0.43, 8.4, 9.1, 9.7], "RPBE": [-0.74, 0.34, 9.4, 10.0, 10.4], "bonds_at_the_saddle": "Al–H 2.85 Å", "log10_prefactor": 12.9}, {"step": "AlH(acac)* + H* → AlH2(acac)*", "times": "2", "rev-vdW-DF2": [-0.13, 0.63, 6.8, 7.8, 8.6], "r²SCAN+rVV10": [-0.31, 0.53, 7.8, 8.7, 9.4], "optB88-vdW": [-0.09, 0.76, 5.3, 6.7, 7.6], "RPBE": [-0.03, 0.67, 6.2, 7.4, 8.3], "bonds_at_the_saddle": "Al–H 2.12 Å", "log10_prefactor": 13.3}, {"step": "AlH2(acac)* → AlH2(acac)(g)", "times": "2", "rev-vdW-DF2": [2.23, 2.23, -3.5, 0.6, 3.4], "r²SCAN+rVV10": [2.51, 2.51, -6.5, -1.9, 1.3], "optB88-vdW": [2.42, 2.42, -5.5, -1.1, 2.0], "RPBE": [0.73, 0.73, 12.5, 13.1, 13.1], "log10_prefactor": 20.2}, {"step": "Al(N(CH3)3)* → Al* + N(CH3)3*", "times": "4", "rev-vdW-DF2": [-0.18, 0.43, 9.2, 9.9, 10.4], "r²SCAN+rVV10": [-0.17, 0.54, 8.0, 8.9, 9.6], "optB88-vdW": [-0.19, 0.41, 9.4, 10.1, 10.5], "RPBE": [0.09, 0.45, 8.9, 9.7, 10.2], "bonds_at_the_saddle": "Al–N 3.31 Å", "log10_prefactor": 13.7}, {"step": "N(CH3)3* → N(CH3)3(g)", "times": "4", "rev-vdW-DF2": [0.98, 0.98, 7.3, 8.9, 10.0], "r²SCAN+rVV10": [1.06, 1.06, 6.4, 8.1, 9.3], "optB88-vdW": [1.04, 1.04, 6.6, 8.3, 9.5], "RPBE": [0.21, 0.21, 13.0, 13.1, 13.1], "log10_prefactor": 17.5}, {"step": "2 H* → H2*", "times": "4", "rev-vdW-DF2": [0.13, 0.76, 5.3, 6.6, 7.6], "r²SCAN+rVV10": [0.1, 0.66, 6.5, 7.6, 8.4], "optB88-vdW": [0.22, 0.9, 3.9, 5.5, 6.6], "RPBE": [0.07, 0.81, 4.8, 6.2, 7.2], "bonds_at_the_saddle": "H–H 1.10 Å", "log10_prefactor": 13.3}, {"step": "H2* → H2(g)", "times": "4", "rev-vdW-DF2": [0.05, 0.05, 11.3, 11.2, 11.2], "r²SCAN+rVV10": [0.05, 0.05, 11.3, 11.3, 11.2], "optB88-vdW": [0.06, 0.06, 11.2, 11.1, 11.1], "RPBE": [-0.01, 0.0, 12.0, 11.8, 11.6], "log10_prefactor": 11.7}, {"step": "Al* → Al(s)", "times": "2", "reaction_energy_eV": {"rev-vdW-DF2": -0.06, "r²SCAN+rVV10": -0.16, "optB88-vdW": 0.0, "RPBE": -0.04}}]}]}, "competing_reactions": {"fastest_steps_of_each_reactant_and_ligand": {"Cu(acac)2*": [{"step": "Cu(acac)2* → Cu(acac)* + acac*, with no saddle by assumption", "values": "as above"}, {"step": "Cu(acac)2* → Cu(acac)* + acac*", "rev-vdW-DF2": [-1.49, 0.43, 8.3, 9.1, 9.7], "r²SCAN+rVV10": [-1.41, 0.55, 7.1, 8.1, 8.8], "optB88-vdW": [-1.62, 0.45, 8.2, 9.0, 9.6], "RPBE": [-1.33, 0.27, 10.0, 10.5, 10.9], "bonds_at_the_saddle": "Cu–O 2.38 Å", "log10_prefactor": 12.9}, {"step": "Cu(acac)2* → Cu(CH3C(O)CHC(CH2)O)(acac)* + H*", "rev-vdW-DF2": [-0.53, 1.11, 3.1, 4.9, 6.2], "r²SCAN+rVV10": [-0.35, 1.38, 0.3, 2.6, 4.2], "optB88-vdW": [-0.65, 1.16, 2.6, 4.5, 5.8], "RPBE": [-0.37, 0.87, 5.7, 7.1, 8.0], "bonds_at_the_saddle": "C–H 1.62 Å", "log10_prefactor": 14.7}, {"step": "Cu(acac)2* → Cu(acac)2(g)", "rev-vdW-DF2": [4.62, 4.62, -29.0, -20.4, -14.5], "r²SCAN+rVV10": [4.73, 4.73, -30.2, -21.4, -15.3], "optB88-vdW": [4.96, 4.96, -32.6, -23.4, -17.0], "RPBE": [2.21, 2.21, -3.3, 0.8, 3.6], "log10_prefactor": 20.2}], "AlH3(N(CH3)3)*": [{"step": "AlH3(N(CH3)3)* → AlH2(N(CH3)3)* + H*", "values": "as above"}, {"step": "AlH3(N(CH3)3)* → AlH3* + N(CH3)3*", "rev-vdW-DF2": [0.2, 0.82, 5.8, 7.2, 8.1], "r²SCAN+rVV10": [0.29, 0.97, 4.1, 5.8, 7.0], "optB88-vdW": [0.2, 0.81, 5.8, 7.2, 8.2], "RPBE": [0.35, 0.73, 6.7, 7.9, 8.8], "bonds_at_the_saddle": "Al–N 3.39 Å", "log10_prefactor": 14.3}, {"step": "AlH3(N(CH3)3)* → AlH3(N(CH3)3)(g)", "rev-vdW-DF2": [1.75, 1.75, -0.1, 3.0, 5.1], "r²SCAN+rVV10": [2.0, 2.0, -2.8, 0.8, 3.3], "optB88-vdW": [1.72, 1.72, 0.2, 3.2, 5.3], "RPBE": [1.04, 1.04, 7.4, 9.2, 10.4], "log10_prefactor": 18.4}], "acac*": [{"step": "acac* → CH3CCHC(CH3)O* + O*", "rev-vdW-DF2": [-1.26, 0.16, 11.9, 12.2, 12.4], "r²SCAN+rVV10": [-1.34, 0.15, 12.0, 12.3, 12.5], "optB88-vdW": [-1.3, 0.14, 12.2, 12.4, 12.6], "RPBE": [-1.32, 0.07, 12.9, 13.0, 13.1], "bonds_at_the_saddle": "C–O 1.92 Å", "log10_prefactor": 13.6}, {"step": "acac* → CH3C(O)CHC(CH2)O* + H*", "rev-vdW-DF2": [-0.05, 1.12, 2.3, 4.1, 5.3], "r²SCAN+rVV10": [0.03, 1.3, 0.5, 2.5, 4.0], "optB88-vdW": [-0.07, 1.08, 2.8, 4.5, 5.7], "RPBE": [0.06, 1.22, 1.3, 3.2, 4.6], "bonds_at_the_saddle": "C–H 1.75 Å", "log10_prefactor": 14.0}], "N(CH3)3*": [{"step": "N(CH3)3* → N(CH3)3(g)", "values": "as above"}, {"step": "N(CH3)3* → CH3N(CH2)CH3* + H*", "rev-vdW-DF2": [0.21, 1.46, -1.1, 1.3, 3.0], "r²SCAN+rVV10": [0.3, 1.49, -1.4, 1.0, 2.8], "optB88-vdW": [0.12, 1.51, -1.7, 0.8, 2.6], "RPBE": [0.28, 1.57, -2.3, 0.3, 2.1], "bonds_at_the_saddle": "C–H 1.51 Å", "log10_prefactor": 14.1}]}, "the_precursor_alone": {"about": "One dose and purge of the precursor on the clean face at 400 °C, in rev-vdW-DF2's simulation.", "gases_given_off_less_taken_up_per_nm2": {"H2(g)": 12, "CH2CCHCCH(g)": 8.2, "Cu(acac)2(g)": -5.2}, "left_on_each_nm2": {"O*": 16, "Al(acac)*": 2.3, "Al*": 0.73, "Cu*": 0.18}, "one_of_its_routes": "3 CuAl2(s) + Cu(acac)2(g) → 4 CuAl(s) + 2 Al(acac)*", "steps": [{"step": "Cu(acac)2(g) → Cu(acac)2*", "values": "as above"}, {"step": "Cu(acac)2* → Cu(acac)* + acac*, with no saddle by assumption", "values": "as above"}, {"step": "Cu(acac)* → Cu* + acac*", "values": "as above"}, {"step": "Cu* → Cu(s)", "values": "as above"}, {"step": "CuAl2(s) → CuAl(s) + Al*", "times": "3", "reaction_energy_eV": {"rev-vdW-DF2": 0.12, "r²SCAN+rVV10": 0.16, "optB88-vdW": 0.06, "RPBE": 0.08}}, {"step": "Al* + acac* → Al(acac)*", "times": "2", "values": "as above"}, {"step": "Cu(s) + Al* → CuAl(s)", "reaction_energy_eV": {"rev-vdW-DF2": -0.51, "r²SCAN+rVV10": -0.64, "optB88-vdW": -0.46, "RPBE": -0.46}}]}, "by_thermodynamics": {"about": "Each reactant's most favourable overall reaction by itself or with the film, whatever its rate, among the calculated solids and this network's gases, by rev-vdW-DF2's free energy at 300 °C.", "Cu(acac)2": {"reaction": "17 CuAl2(s) + Cu(acac)2(g) → 4/3 Al2O3(s) + 10/3 Al4C3(s) + 18 CuAl(s) + 7 H2(g)", "electronic energy, and free energy at 200, 300 and 400 °C with each gas at 1 bar, in eV": {"rev-vdW-DF2": [-17.34, -20.57, -20.88, -21.2], "r²SCAN+rVV10": [-19.8, -23.02, -23.34, -23.66], "optB88-vdW": [-19.95, -23.18, -23.49, -23.81], "RPBE": [-11.14, -14.36, -14.67, -14.99]}, "agreement": "The functionals agree on the sign at 300 °C, where they differ by up to 8.82 eV, or 43% of its mean size."}, "AlH3(N(CH3)3)": {"reaction": "4 CuAl2(s) + AlH3(N(CH3)3)(g) → Al4C3(s) + 4 CuAl(s) + AlN(s) + 6 H2(g)", "electronic energy, and free energy at 200, 300 and 400 °C with each gas at 1 bar, in eV": {"rev-vdW-DF2": [-2.93, -6.32, -6.81, -7.31], "r²SCAN+rVV10": [-3.4, -6.79, -7.28, -7.78], "optB88-vdW": [-3.58, -6.97, -7.46, -7.96], "RPBE": [-1.53, -4.92, -5.4, -5.91]}, "agreement": "The functionals agree on the sign at 300 °C, where they differ by up to 2.06 eV, or 31% of its mean size."}}, "decomposition_in_the_gas": {"method": "Single points in Gaussian bases in our DFT code, on PBE0-D3(BJ) structures, for the single steps that a search with the learned potential OrbMol-v2 found likeliest. Saddles have transition-state theory's rates, and bonds that break without one a ceiling, from rejoining at every collision. The rates are for 10 Pa of the vapour in 100 Pa of N2, and are forward ones alone, so less is lost where the products rejoin. Surfaces, chains and routes of several steps aren't counted, and can be far faster. Against 5 measured rates of silanes' and aluminium alkyls' eliminations at high pressure, the rates were off by a mean factor of 18.1 in ωB97M-V, 19.8 in PBE0-D3(BJ) and 86.0 in r²SCAN-D4. As free-energy barriers, in ωB97M-V, 8 differences between them of over 0.2 eV (0.68 on average) were 29% off, and 100% had the right sign. So ωB97M-V missed our pass mark (tenfold, with differences under 50% off and 85% right in sign). No transition metal's rate was checked, nor the slowing at low pressure. These rates aren't in the simulation.", "Cu(acac)2": {"fastest_at_400_°C": "Cu(acac)2 → Cu(acac) + acac", "log10 of a ceiling on the calculated channels' forward rate per second at 200, 300 and 400 °C": {"ωB97M-V": [-11.2, -6.0, -2.1], "PBE0-D3(BJ)": [-11.6, -6.8, -3.0], "r²SCAN-D4": [-8.2, -4.2, -1.4], "ωB97M(2)": [-9.2, -4.1, -0.4]}}, "AlH3(N(CH3)3)": {"fastest_at_400_°C": "AlH3(N(CH3)3) → AlH3 + N(CH3)3", "log10 of a ceiling on the calculated channels' forward rate per second at 200, 300 and 400 °C": {"ωB97M-V": [2.3, 4.2, 5.3], "PBE0-D3(BJ)": [2.3, 4.2, 5.3], "r²SCAN-D4": [2.0, 4.1, 5.2], "ωB97M(2)": [2.2, 4.2, 5.3], "CCSD(T)": [2.1, 4.1, 5.3]}}}}, "simulated_growth": {"about": "Simulated every 25 °C. Growth is the metal's atoms a nm² in the last cycle, and counts from 0.15. It's unlimited, as in chemical vapour deposition, if it's over 30 or if a dose of the precursor by itself still deposits over a quarter as much after 200 to 1,900 s of it, on the shared steps, which lack any traps or routes that this cycle's add. That deposit may then still be changing, by tenfold or more. What one reactant deposits otherwise is named at about that share, and etching is a net loss of the metal. Such rates assume an endless supply of gas. Self-limited growth needn't be saturated, since the cycle may clear the residues that stop a reactant by itself. A window is where growth is self-limited, the metal's share of the deposit is within 9 at.% of the film's, the precursor doesn't go on depositing with its residues, and no foreign solid is named. One is named only if it's favoured at the end of every dose (in unlimited growth, of the precursor's), among the elements and the incomplete set of compounds, nearly all binary, that were calculated. The face also has to hold over one atom a nm² of each of its foreign elements, even if only in whole ligands, so a solid may be favoured within a window too. Of several, the one that gains most for each of its atoms is named, though another may be more stable. All four functionals put every checked deposition from a halide, a carbonyl or RuO4 too far uphill, by about half of its enthalpy's mean size, so a lack of growth, or etching, may be false even where they agree.", "doubt": "As the precursor lands, a ligand already lets go of much of its hold on the metal, so its binding includes that, and its first barriers aren't those of the whole molecule. Whether a search finds such a form is partly chance, and can make similar precursors' binding differ by over 2 eV. The precursor's carbon has no sink in the model's main runs, so any that stays shuts the face, and limits the growth by assumption. A lack of deposition by the precursor alone, or a window's upper end, is therefore no sign that it's stable. In the other limit, if its carbon can also become graphite with no barrier, which may be too easy, the precursor alone still stops up to 650 °C in rev-vdW-DF2. Other residues, or fragments that don't reach bare C, can still shut the face, so that is no sign of stability either. Near or below the simulated amounts of O*, DFT's layers rebuild the face or react, so their saturation is unsure, and a real face may go on reacting.", "rev-vdW-DF2": {"outcomes": {"50 to 75 °C": "the cycles deposit an excess of the co-reactant's metal, off the film's composition, with solid Al2O3 favoured; the co-reactant by itself, from the clean face, goes on depositing its own metal", "100 to 350 °C": "the cycles deposit an excess of the co-reactant's metal, with solid Al2O3 favoured; the co-reactant by itself, from the clean face, goes on depositing its own metal", "375 to 650 °C": "the cycles deposit an excess of the co-reactant's metal, off the film's composition, with solid Al2O3 favoured; the co-reactant by itself, from the clean face, goes on depositing its own metal"}, "°C": [100, 150, 200, 250, 300, 350, 400], "Cu in a cycle": [0.13, 0, 0.017, 0, 0.014, 0.14, 0.24], "Al in a cycle": [5200, 110000, 1200000, 6800000, 9400000, 10000000], "Cu from the precursor alone, with no sink for its carbon": [0, 0, 0, 0, 0, 0, 0], "Cu from the precursor alone, if its residues can form solids, and its carbon graphite, with no barrier": [0, 0, 0, 0, 0, 0, 0], "atoms from AlH3(N(CH3)3) alone, in one dose after a long exposure of the clean face": [120000, 1500000, 7900000, 12000000, 12000000, 11000000, 11000000], "still_changing_in_the_last_cycle": "50 to 125, 175, 300 and 375 to 425 °C", "C left in broken ligands by its first dose": [12, 10, 0, 0, 0, 0, 0]}, "r²SCAN+rVV10": {"outcomes": {"50 °C": "the cycles deposit an excess of the co-reactant's metal, with solid Al2O3 favoured; the co-reactant by itself, from the clean face, goes on depositing its own metal", "75 °C": "growth, off the film's composition, with solid Al2O3 favoured; the co-reactant by itself, from the clean face, goes on depositing its own metal", "100 °C": "the cycles deposit an excess of the co-reactant's metal, off the film's composition, with solid Al2O3 favoured; the co-reactant by itself, from the clean face, goes on depositing its own metal", "125 to 625 °C": "the cycles deposit an excess of the co-reactant's metal, with solid Al2O3 favoured; the co-reactant by itself, from the clean face, goes on depositing its own metal", "650 °C": "the cycles deposit an excess of the co-reactant's metal, off the film's composition, with solid Al2O3 favoured; the co-reactant by itself, from the clean face, goes on depositing its own metal"}, "°C": [100, 150, 200, 250, 300, 350, 400], "Cu in a cycle": [2.0, 0, 0, 0, 0, 0, 0.014], "Al in a cycle": [200, 6600, 100000, 930000, 5600000, 9600000, 10000000], "Cu from the precursor alone, with no sink for its carbon": [0, 0.011, 0, 0, 0, 0, 0], "Cu from the precursor alone, if its residues can form solids, and its carbon graphite, with no barrier": [0, 0.011, 0, 0, 0, 0, 0], "atoms from AlH3(N(CH3)3) alone, in one dose after a long exposure of the clean face": [12000000, 210000, 11], "still_changing_in_the_last_cycle": "100 to 125 and 225 °C", "C left in broken ligands by its first dose": [12, 12, 10, 0, 0, 0, 0.016]}, "optB88-vdW": {"outcomes": {"50 °C": "growth, off the film's composition, with solid Al2O3 favoured; the co-reactant by itself, from the clean face, goes on depositing its own metal", "75 to 100 °C": "the cycles deposit an excess of the co-reactant's metal, off the film's composition, with solid Al2O3 favoured; the co-reactant by itself, from the clean face, goes on depositing its own metal", "125 to 450 °C": "the cycles deposit an excess of the co-reactant's metal, with solid Al2O3 favoured; the co-reactant by itself, from the clean face, goes on depositing its own metal", "475 to 650 °C": "the cycles deposit an excess of the co-reactant's metal, off the film's composition, with solid Al2O3 favoured; the co-reactant by itself, from the clean face, goes on depositing its own metal"}, "°C": [100, 150, 200, 250, 300, 350, 400], "Cu in a cycle": [0.18, 0, 0.027, 0, 0, 0, 0.027], "Al in a cycle": [880, 21000, 150000, 490000, 1300000, 2800000, 5000000], "Cu from the precursor alone, with no sink for its carbon": [0, 0, 0, 0, 0, 0, 0], "Cu from the precursor alone, if its residues can form solids, and its carbon graphite, with no barrier": [0, 0, 0, 0, 0, 0, 0], "atoms from AlH3(N(CH3)3) alone, in one dose after a long exposure of the clean face": [26000, 280000, 1300000, 4300000, 9500000, 24, 14], "still_changing_in_the_last_cycle": "100 and 175 to 200 °C", "C left in broken ligands by its first dose": [12, 11, 0, 0, 0, 0, 0]}, "RPBE": {"outcomes": {"50 to 650 °C": "the cycles deposit an excess of the co-reactant's metal, with solid Al2O3 favoured; the co-reactant by itself, from the clean face, goes on depositing its own metal"}, "°C": [100, 150, 200, 250, 300, 350, 400], "Cu in a cycle": [0, 0, 0, 0, 0, 0, 0], "Al in a cycle": [16000, 130000, 420000, 810000, 910000, 700000, 500000], "Cu from the precursor alone, with no sink for its carbon": [0, 0.0052, 0, 0, 0, 0, 0], "Cu from the precursor alone, if its residues can form solids, and its carbon graphite, with no barrier": [0, 0.0052, 0, 0, 0, 0, 0], "atoms from AlH3(N(CH3)3) alone, in one dose after a long exposure of the clean face": [16000, 130000, 420000, 810000, 910000, 700000, 500000], "C left in broken ligands by its first dose": [10, 10, 8.7, 0, 0, 0, 0]}, "rev-vdW-DF2, if every adsorbate crowds every other": {"50 to 650 °C": "no growth of CuAl2, with solid Al2O3 favoured; the co-reactant by itself, from the clean face, goes on depositing its own metal"}}, "one_simulated_cycle": {"about": "Cycle 100 of rev-vdW-DF2's simulation at 50 °C, on each nm². Only the largest amounts are given.", "doses": [{"dose": "Cu(acac)2", "gases_given_off_less_taken_up": {"AlH3(N(CH3)3)(g)": 3.0, "Cu(acac)2(g)": -1.1, "N(CH3)3(g)": 0.15, "CH2CCHCCH(g)": 0.012}, "left_after_its_purge": {"Al*": 12, "O*": 5.7, "CH3CCHCCH2*": 1.9, "Al(acac)*": 1.4, "AlH(acac)*": 0.95, "CH3CCHCCH3*": 0.25}, "change_in_solids": {"Al(s)": -4.3, "CuAl2(s)": 1.1}}, {"dose": "AlH3(N(CH3)3)", "gases_given_off_less_taken_up": {"H2(g)": 140, "AlH3(N(CH3)3)(g)": -95, "N(CH3)3(g)": 92, "AlH2(acac)(g)": 2.3}, "left_after_its_purge": {"Al*": 12, "O*": 5.7, "AlH3(N(CH3)3)*": 3.1, "CH3CCHCCH2*": 2.0, "H*": 0.44, "CH3CCHCCH3*": 0.25}, "change_in_solids": {"Al(s)": 92}}], "atoms_still_piling_up_in_each_cycle": {"H": 0.026, "O": 0.023}}, "simulated_window_up_to_400_°C": {"rev-vdW-DF2": "none", "r²SCAN+rVV10": "none", "optB88-vdW": "none", "RPBE": "none", "agreement": "No functional has one.", "rev-vdW-DF2, if every adsorbate crowds every other": "none"}}